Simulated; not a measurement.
{"formula": "Na2Si2O5", "space_group": "P2_1/c", "property": "effective masses", "method": {"name": "r²SCAN without spin–orbit coupling or phonons, as the bare bands' conductivity masses, averaged over each edge's carriers at 300 K", "program": "The DFT code and BoltzTraP2 26.3.1", "known_error": "We have no test on bands as narrow as its holes', whose masses depend strongly on the functional, and whose real carriers often hop as small polarons, while in our tests the electrons' masses of 12 semiconductors were 8% off HSE06's."}, "notes": ["A carrier's mass is the harmonic mean over directions.", "The distance to the next band is the least at one k-point, among the states within 0.1 eV of the edge.", "Coordinates of k are in the reciprocal axes of the conventional cell.", "The remaining notes are on the crystal's structure and ground state.", "The gap in r²SCAN is typically 20 to 30% too narrow, by our tests."], "caution": "Some of these results are doubtful; see the notes after them.", "values": {"electron_mass_mₑ": 0.51, "electron_masses_by_direction_mₑ": {"at 2° from the normal to the ab plane": 0.5, "across that direction": 0.51}, "electron_density_of_states_mass_mₑ": 0.5, "effective_density_of_conduction_states_at_300_K_per_cm3": 8.9e+18, "conduction_bottom_at": "Γ", "distance_to_the_next_conduction_band_eV": 1.03, "hole_mass_mₑ": 11, "hole_masses_by_direction_mₑ": {"at 5° from c": 6.8, "along b": 9.1, "at 5° from the normal to the bc plane": 48}, "hole_density_of_states_mass_mₑ": 21, "effective_density_of_valence_states_at_300_K_per_cm3": 2.3e+21, "valence_top_at": "zone-boundary point k = (0.5, 0.5, 0)", "distance_to_the_next_valence_band_eV": 0.0}, "structure": {"cell": {"a": 8.109, "b": 4.835, "c": 12.255, "beta": 104.01}, "sites": [["Na", "4e", 0.1204, 0.2467, 0.0565], ["Na", "4e", 0.363, 0.7246, 0.5275], ["Si", "4e", 0.0975, 0.7031, 0.2232], ["Si", "4e", 0.4728, 0.6817, 0.8183], ["O", "4e", 0.0485, 0.1252, 0.7326], ["O", "4e", 0.1103, 0.7323, 0.5986], ["O", "4e", 0.2743, 0.7457, 0.8202], ["O", "4e", 0.4055, 0.244, 0.5629], ["O", "4e", 0.4837, 0.1469, 0.2865]], "relaxed_in": "r²SCAN", "starting_structure": "a measured one from the Crystallography Open Database"}, "ground_state": {"method": "r²SCAN", "program": "dft", "energy_above_hull_meV_per_atom": 0, "magnetic_order": "none"}, "notes_on_the_results": {"notes": ["Two bands meet at the valence top.", "A check of the slopes at some points suggests that the interpolation makes the holes about 9% too heavy."]}, "run_times": {"this_property": ["r²SCAN single point with band energies, 5 runs (36 atoms, 24 k-points): from 17 s (bands at 39 k-points) to 46 s (bands at 320 k-points) on 16 vCPUs (AMD EPYC), summing to 3.0 min.", "r²SCAN single point with band energies (36 atoms, 24 k-points, bands at 1 k-point): 17 s on 4 vCPUs (AMD EPYC).", "BoltzTraP2, band interpolation and Boltzmann transport (36 atoms, 11 bands, 537 irreducible k-points): 6 s on 4 vCPUs (AMD EPYC).", "Together these used 49 vCPU-minutes."]}}